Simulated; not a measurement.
{"formula": "ScHfW4", "space_group": "F-43m", "property": "optical response and colour of a metal", "method": {"name": "r²SCAN", "program": "dft", "known_error": "In our tests on 21 metals, its reflectance near 633 nm missed the measured one by 4 percentage points in the median, but by 19 to 28 in copper, TiN and AuAl₂, and in an earlier test by 38 in VN."}, "notes": ["The spectrum is that of independent particles, without local fields or spin–orbit coupling. The free electrons' damping isn't calculated, but taken as 0.1 eV. The transitions between bands are smeared by 0.1 eV, and their lifetimes, which would smooth peaks and dips, are left out.", "A reflectance is a flat surface's at normal incidence, and the colour is that of its mirror reflection in daylight. They and ε are means over polarisations. The film is free-standing and has that mean ε, and the sunlight is AM1.5G. The sphere is far smaller than the wavelength, and a value for a range is a mean over photon energy.", "The lowest plasmon is taken as the first energy at which ε₁ rises through zero with an ε₂ under 2, or under 5 if that zero is sharp. The strongest peak of energy loss can lie far higher. Over 8 eV ε₁ often grazes zero, so the plasmon can be many eV wide, and another zero could have counted. Its energy hasn't been tested against measurement."], "values": {"unscreened_plasma_energy_of_free_electrons_eV": 4.18, "lowest_plasmon_eV": 20.18, "interband_onset_eV": null, "reflectance_percent": {"450 nm": 63, "550 nm": 61, "633 nm": 58, "650 nm": 58}, "permittivity_at_633_nm": {"ε1": 6.3, "ε2": 31}, "interband_ε2": {"0.5 eV": 51, "0.75 eV": 66, "1 eV": 45, "1.25 eV": 32, "1.5 eV": 26, "2 eV": 31, "3 eV": 17, "5 eV": 9.8}, "colour_CIELAB": {"L*": 82, "a*": -3, "b*": -2, "C*": 3}, "sunlight_absorbed_by_an_opaque_piece_percent": 39, "daylight_through_a_10_nm_film_percent": 12, "absorption_of_a_small_sphere_in_water_um2_per_um3": {"400 to 700 nm": 10, "700 to 1350 nm": 4.2}, "mean_interband_ε2_from_800_to_2500_nm": 44}, "structure": {"cell": {"a": 7.592}, "sites": [["Sc", "4a", 0, 0, 0], ["Hf", "4c", 0.25, 0.25, 0.25], ["W", "16e", 0.6252, 0.6252, 0.6252]], "relaxed_in": "r²SCAN", "starting_structure": "a calculated one from the Alexandria database"}, "ground_state": {"method": "r²SCAN", "program": "dft", "energy_above_hull_meV_per_atom": 46, "magnetic_order": "none"}, "notes_on_the_results": {"notes": ["The mean ε₁ first rises through zero at 0.60 eV, but with an ε₂ of 63 that is too damped to count as a plasmon. The lowest zero that is sharp, or has little loss, is the plasmon at 20.18 eV.", "Up to 8 eV, the mean ε₂ of the transitions between bands has local peaks of 35 at 2.3 eV and 12 at 5.8 eV. It is already over 1 at 0.3 eV, the lowest energy that is looked at, so no onset is given. A clear window, in which it stays under 1 just above the plasmon, is looked for only where the plasmon lies under 5 eV.", "The absorption of a small sphere of it in water has no strong, clear peak between 0.5 and 5 eV, but rises to 53 μm² per μm³ by 5 eV. The sphere's plasmon needs ε₁ near −3.5 and a small ε₂."]}, "run_times": {"this_property": ["r²SCAN single point with independent-particle optics (6 atoms, 8×8×8 k-mesh, 112 bands, k·p interpolation between the k-points): 44 s on 4 vCPUs (AMD EPYC)."]}}